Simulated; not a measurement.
{"series": "on bare Ir(111): CoCp(CO)₂ loses one CO after another, the first as it arrives from the gas", "what_changes": "the number of ligands already lost", "about": "These values are gathered from the members' own records, and the series may have further members that aren't given here. A pair of members is compared in the methods that have both. The methods disagree on it if two put it in opposite orders, each by more than any stated margin, and it's otherwise too close to tell if one is within that margin. Signs are counted likewise. A percentage is null where the mean size is within the margin. Agreement between methods doesn't show that they're right.", "quantities": [{"quantity": "the largest rise on the whole way from the reactants to the products, any desorption included, in eV", "methods_and_checks": [{"for": ["0"], "about": "Plane-wave PAW DFT on slabs in the DFT code, with no zero-point terms. A learned potential proposed the structures, r²SCAN+rVV10 converged them, and any other method is a single point on those. This sort of step missed our check against measurements. Against 10 barriers from the gas to the dissociation of H₂, CH₄ and NH₃ on elemental metals, derived from experiments, r²SCAN+rVV10 was off by 0.34 eV on average (55% of their mean size), and too low in 9. Of 24 differences over 0.3 eV between those cases, r²SCAN+rVV10 had the right sign in 24, and was off by 0.26 eV (35%) on average. Most of the references are for a rigid face, where ours relaxes. That of H₂ on Ru is on the way in from the gas, where ours is a later saddle. No precursor was checked. RPBE has no dispersion term, so can put a state that dispersion binds, as it does a large adsorbed molecule, far too high. The methods' agreement is therefore also counted without it."}, {"for": ["1"], "about": "Plane-wave PAW DFT on slabs in the DFT code, with no zero-point terms. A learned potential proposed the structures, r²SCAN+rVV10 converged them, and any other method is a single point on those. This sort of step hasn't been checked against measurements. Where 17 of our saddles' energies from the gas were set against experiments, mostly for small molecules on silicon and metals, r²SCAN+rVV10 was off by 0.38 eV on average (70% of their mean size), and too low in 16. On the same structures the error was 0.30 eV (55%) in rev-vdW-DF2, 0.28 eV (51%) in RPBE. RPBE has no dispersion term, so can put a state that dispersion binds, as it does a large adsorbed molecule, far too high. The methods' agreement is therefore also counted without it."}], "members": [{"member": "0", "note": "No saddle was found. Its own record lists a doubt.", "r²SCAN+rVV10": 0.0}, {"member": "1", "note": "Its own record lists a doubt. It counts from a metastable form of the surface, which other members may not. Its saddle is very loose, or another motion's.", "r²SCAN+rVV10": 0.13, "rev-vdW-DF2": 0.06, "RPBE": -0.02}]}, {"quantity": "the reaction energy, in eV", "methods_and_checks": [{"for": ["0"], "about": "Plane-wave PAW DFT on slabs in the DFT code, with no zero-point terms. A learned potential proposed the structures, r²SCAN+rVV10 converged them, and any other method is a single point on those. This sort of step missed our check against measurements. Against 10 barriers from the gas to the dissociation of H₂, CH₄ and NH₃ on elemental metals, derived from experiments, r²SCAN+rVV10 was off by 0.34 eV on average (55% of their mean size), and too low in 9. Of 24 differences over 0.3 eV between those cases, r²SCAN+rVV10 had the right sign in 24, and was off by 0.26 eV (35%) on average. Most of the references are for a rigid face, where ours relaxes. That of H₂ on Ru is on the way in from the gas, where ours is a later saddle. No precursor was checked. RPBE has no dispersion term, so can put a state that dispersion binds, as it does a large adsorbed molecule, far too high. The methods' agreement is therefore also counted without it."}, {"for": ["1"], "about": "Plane-wave PAW DFT on slabs in the DFT code, with no zero-point terms. A learned potential proposed the structures, r²SCAN+rVV10 converged them, and any other method is a single point on those. This sort of step hasn't been checked against measurements. Where 17 of our saddles' energies from the gas were set against experiments, mostly for small molecules on silicon and metals, r²SCAN+rVV10 was off by 0.38 eV on average (70% of their mean size), and too low in 16. On the same structures the error was 0.30 eV (55%) in rev-vdW-DF2, 0.28 eV (51%) in RPBE. RPBE has no dispersion term, so can put a state that dispersion binds, as it does a large adsorbed molecule, far too high. The methods' agreement is therefore also counted without it."}], "members": [{"member": "0", "note": "Its own record lists a doubt.", "r²SCAN+rVV10": -3.69, "rev-vdW-DF2": -3.17, "RPBE": -1.38}, {"member": "1", "note": "Its own record lists a doubt. It counts from a metastable form of the surface, which other members may not.", "r²SCAN+rVV10": -0.49, "rev-vdW-DF2": -0.46, "RPBE": -0.7}], "agreement": {"margin": 0.03, "all methods but RPBE": {"on_each_member's_sign": {"agree": 2, "disagree": 0}, "on_each_pair's_order": {"agree": 1, "disagree": 0}}, "all methods": {"on_each_member's_sign": {"agree": 2, "disagree": 0}, "on_each_pair's_order": {"agree": 1, "disagree": 0}}, "rev-vdW-DF2 against r²SCAN+rVV10": {"on_each_member's_sign": {"agree": 2, "disagree": 0}, "on_each_pair's_order": {"agree": 1, "disagree": 0}, "mean_difference": 0.275, "mean_absolute_difference_as_percent_of_the_mean_size": 13.2, "mean_absolute_difference_in_changes_between_members_as_percent_of_their_mean_size": 15.3}, "RPBE against r²SCAN+rVV10": {"on_each_member's_sign": {"agree": 2, "disagree": 0}, "on_each_pair's_order": {"agree": 1, "disagree": 0}, "mean_difference": 1.05, "mean_absolute_difference_as_percent_of_the_mean_size": 60.3, "mean_absolute_difference_in_changes_between_members_as_percent_of_their_mean_size": 78.8}}}]}